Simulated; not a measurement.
{"formula": "C14H16N14Zn", "space_group": "C2/m", "property": "lattice thermal conductivity", "of": {"temperature_K": 300}, "method": {"name": "the phonons' Boltzmann equation with three-phonon, four-phonon and isotope scattering, and wave-like tunnelling between branches, on forces from r²SCAN+rVV10", "program": "The DFT code, phono3py 4.13 and FourPhonon 1.3, with our own scripts for the force constants", "known_error": "In our tests near 300 K, some in PBEsol, crystals that were too anharmonic for this method or had imaginary modes came out at 0.3 to 4 times the measured value."}, "notes": ["An element's sites are numbered in the order in which the structure lists them.", "Wavevectors q are in the reciprocal axes of the conventional cell.", "The remaining notes are on the crystal's structure and ground state.", "r²SCAN makes azides too stable beside N₂. So an azide can seem stable though the real one would release energy by giving off N₂.", "The gap in r²SCAN+rVV10 is typically 20 to 30% too narrow, by our tests."], "caution": "Some of these results are doubtful; see the notes after them.", "structure": {"cell": {"a": 16.014, "b": 9.037, "c": 6.915, "beta": 109.72}, "sites": [["Zn", "2a", 0, 0, 0], ["C", "4i", 0.2841, 0, 0.9599], ["C", "8j", 0.0943, 0.192, 0.7516], ["C", "8j", 0.1243, 0.2786, 0.0586], ["C", "8j", 0.1466, 0.3131, 0.7639], ["N", "4i", 0.0783, 0, 0.3205], ["N", "4i", 0.1566, 0, 0.3883], ["N", "4i", 0.234, 0, 0.4602], ["N", "8j", 0.0812, 0.171, 0.9364], ["N", "8j", 0.1651, 0.3674, 0.9599], ["H", "4i", 0.2252, 0, 1.005], ["H", "4i", 0.265, 0, 0.7928], ["H", "8j", 0.0658, 0.1196, 0.6225], ["H", "8j", 0.1286, 0.2956, 0.2162], ["H", "8j", 0.174, 0.3641, 0.6572]], "relaxed_in": "r²SCAN+rVV10", "starting_structure": "a measured one from the Crystallography Open Database"}, "values": {"conductivity_W_per_m_K": null}, "ground_state": {"method": "r²SCAN+rVV10", "program": "dft", "energy_above_hull_meV_per_atom": 251, "magnetic_order": "none"}, "notes_on_the_results": {"notes": ["The conductivity isn't settled, since the calculation gives its phonons a mean width of 30.0% of their frequencies, counting none as over 100%, which is too wide for the method, whose limit is 8%. That width may be the method's error, since the crystal has stiff bonds, with phonons up to 3269 cm⁻¹, and where such bonds swing, as in a molecular ion, this method can overstate four-phonon scattering. Without four-phonon scattering, whose calculated rates are unsure once they are so high, the mean width would be 3.1%. The fitted force constants give no imaginary phonon.", "Much of the heat would pass by tunnelling between modes, which this method overestimates in a crystal of weakly bound layers, chains or molecules. The solution itself came to 1.54 W/(m K), as a mean over directions. That and the figures below may be far off, and count as no values. In our tests, crystals that were too anharmonic mostly came out at 0.4 to 0.9 times their measured conductivities, but CuI at 4 times. The force constants were fitted to the forces in 70 randomly displaced supercells, with Born charges found by perturbation theory with r²SCAN.", "By direction, the solution came to 1.52 W/(m K) along a, 0.98 along b and 2.21 along c, and its principal values are 0.98, 1.41 and 2.21. The lowest lies along b. The lowest isn't settled, since much of it is tunnelling between modes, which this method overestimates across weakly bound layers or chains. The middle principal value, 1.41, may be too high, since 90% of it is tunnelling between modes, which this method overestimates across weakly bound chains or molecules.", "The heat capacity is 1.52 MJ/(m³ K). In displacements as large as classical thermal motion's, the cubic forces are 12% of the harmonic ones. The strongest bonds set that figure, which says little of a loosely held atom. Over all the modes, most of which carry little heat, the phonons' widths are on average 30.0% of their frequencies, and would be 3.1% without four-phonon scattering. Four-phonon collisions make 51% of the scattering of those that carry the heat.", "Half of the heat is carried by phonons below 42 cm⁻¹, and nine tenths below 227, in a spectrum that reaches 3269 and whose widest gap runs from 2155 to 3052. Half is carried by free paths of over 4.1 nm, in modes that hold 0.60% of the heat capacity. Half is carried by phonons that are faster than 2.0 km/s, and half by those that live longer than 2.1 ps. These medians follow whichever modes still carry the heat, so more scattering can raise them.", "By frequency, in steps of 50 cm⁻¹ from zero, the shares of the heat are 65, 9, 6, 5, 7, 0 and 5%, with 3% above 350. By branch, counted from the lowest at each wavevector, the first 6 carry 18, 27, 24, 2, 1 and 1%, and the other 129 together 28%.", "These are the 8 modes with the largest shares of the heat on this mesh of 90 wavevectors, each with its number of equivalent wavevectors, its frequency, speed and lifetime, and their joint share: branch 3 at q = (0, 0, 1/5), ×2, 43 cm⁻¹, 3.8 km/s, 3.8 ps, 11.3%; branch 2 at q = (1/3, 0, −1/5), ×2, 23 cm⁻¹, 2.2 km/s, 6.0 ps, 6.0%; branch 3 at q = (1/3, 0, −1/5), ×2, 42 cm⁻¹, 3.5 km/s, 2.1 ps, 5.3%; branch 1 at q = (0, 1/3, 0), ×2, 21 cm⁻¹, 2.4 km/s, 3.0 ps, 4.9%; branch 1 at q = (1/3, 0, 0), ×2, 13 cm⁻¹, 1.9 km/s, 8.8 ps, 4.4%; branch 2 at q = (1/3, 1/3, −1/5), ×4, 38 cm⁻¹, 2.1 km/s, 2.3 ps, 4.2%; branch 3 at q = (1/3, 0, 0), ×2, 27 cm⁻¹, 3.3 km/s, 2.2 ps, 3.4%; branch 2 at q = (0, 0, 1/5), ×2, 19 cm⁻¹, 1.6 km/s, 6.5 ps, 3.3%. The modes nearest Γ also stand for the longer waves that the mesh misses, so their shares, and those of the lowest frequencies, depend on the mesh. The four-phonon rates are sampled at random, so the lifetime and share of a mode that is scattered mostly that way can be far off.", "It would be 30% higher without four-phonon scattering, the same with one isotope of each element, and the same by relaxation times, which treat every collision as resisting the flow. Tunnelling between modes gives 89% of it, or 1.4 W/(m K), which is left out of the shares of the heat above. In grains of 100 nm, whose walls scatter every phonon, it is 1.53 W/(m K), or 99% as much. That includes 1.4 W/(m K) of tunnelling, which was calculated again with the walls' scattering added to the modes' widths. Of the heat in those grains, tunnelling aside, half is carried below 42 cm⁻¹ and nine tenths below 229, and the lowest three branches carry 66%. Tunnelling isn't calculated again for the mean values without four-phonon scattering and with one isotope of each element, but is held at 1.4 W/(m K).", "By the fitted force constants, the lowest optical mode at Γ is 55 cm⁻¹, with 55% of its kinetic energy on C (31% on C2 and 20% on C4) and 36% on N (12% on N4); and the lowest mode of the waves that double the cell, at q = (0, 0, 1/2), is 27 cm⁻¹, moving the atoms mostly along b, with 42% of its kinetic energy on N (13% on N4 and 13% on N5), 40% on C (12% on C2 and 12% on C4) and 15% on Zn. Under 40 cm⁻¹ the fit can be off by tens of cm⁻¹, and can hide a weak instability. A mode can be low because its atoms are heavy, so these shares needn't show which atom is held most loosely.", "At 300 K its phonons are strongly damped. Heat then also shifts their frequencies, which is left out, and can change the value by a third or more. The widths and the four-phonon share may be too high, and the conductivity too low, since the crystal has stiff bonds, with phonons up to 3269 cm⁻¹, and where such bonds swing, as in a molecular ion, this method can overstate four-phonon scattering. Hydrogen's zero-point motion is large, and its effect on the force constants is left out. In our test, r²SCAN gave LiH 1.5 times its measured conductivity, and NaH 3 times a pressed pellet's.", "In its harmonic spectrum, by frozen waves, a mode at Γ or on the zone's boundary is too soft, beside the calculation's noise, to be sure of its frequency or that it's real."]}, "run_times": {"this_property": ["Drawing of randomly displaced supercells: 9 s on 4 vCPUs (AMD EPYC).", "r²SCAN+rVV10 single point, 74 runs: from 8 s (135 atoms, 4 k-points) to 24 s (225 atoms, 4 k-points) on 16 vCPUs, summing to 19 min.", "r²SCAN DFPT permittivity and Born charges with their ground state (45 atoms, 24 k-points, further k-points of its own for the field's response): 22 s on 16 vCPUs (AMD EPYC).", "phono3py and FourPhonon, phonon Boltzmann transport with three-phonon scattering and randomly sampled four-phonon processes, after a fit of force constants to given forces (45 atoms, 90 three-phonon q-points): 20 min on 16 vCPUs (AMD EPYC).", "Together these used 10 vCPU-hours."]}}